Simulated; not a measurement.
{"formula": "W2CoRh5", "space_group": "Amm2", "property": "magnetic ground state among collinear orders", "method": {"name": "r²SCAN", "program": "dft", "known_error": "On metals of V to Ni other than oxides and halides in our tests, it told rightly whether a magnet has a net moment or is an antiferromagnet in 82 of 96, made strong magnets' net moments 14% too large on average, and gave moments to 13 of 22 that have no magnetic order. Its competing phases and elements may have used any of our builds. Put on one zero, their energies agreed within 0.13 meV per atom in nine of ten, but about one magnetic run in fifty ended in another state."}, "notes": ["The moments are spins alone, and a site's is that within a sphere whose radius is about 0.4 of its atom's shortest bond.", "A label such as W1 counts that element's sites, in the structure's order.", "The values with spin–orbit coupling rest on a further run, with no atom moved and the spins started along c. All the others leave it out.", "Moments that are too large can reverse the polarisation's sign, as they do in iron.", "r²SCAN puts the magnetic metals Cr, Fe and Co too low in energy beside many of their compounds, so one that has been made can seem unstable, most of all where that element is among its competing phases.", "In our tests r²SCAN made most magnetic metals' net moments too large, a few by over half. A weak moment can be several times too large, and even a large one may not be real."], "caution": "Some of these results are doubtful; see the notes after them.", "structure": {"cell": {"a": 4.322, "b": 5.424, "c": 9.377}, "sites": [["W", "2a", 0, 0, 0], ["W", "2b", 0.5, 0, 0.3376], ["Co", "2a", 0, 0, 0.5007], ["Rh", "2b", 0.5, 0, 0.8317], ["Rh", "4d", 0, 0.25, 0.2524], ["Rh", "4e", 0.5, 0.247, 0.5797]], "relaxed_in": "r²SCAN", "starting_structure": "a calculated one from the Open Quantum Materials Database"}, "values": {"magnetic_order": "ferromagnetic", "kind_of_order_is_decided_in_this_method": true, "net_moment_μB_per_formula_unit": 1.72, "magnetisation_T": 0.18, "site_moments_μB": {"W1": -0.14, "W2": -0.15, "Co": 1.66, "Rh1": 0.06, "Rh2": 0.12, "Rh3": 0.15}, "spin_polarisation_at_fermi_level_percent": -29, "with_spin_orbit": {"sizes_of_spin_moments_μB": {"W": 0.15, "Co": 1.66, "Rh": 0.13}, "net_spin_moment_μB_per_formula_unit": 1.73}, "without_it_on_the_same_k_points": {"sizes_of_spin_moments_μB": {"W": 0.15, "Co": 1.66, "Rh": 0.13}, "net_spin_moment_μB_per_formula_unit": 1.72}, "list_of_orders": [{"order": "parallel spins", "energy_meV_per_magnetic_atom": 0}, {"order": "spins opposed in none of the Co–Co pairs at 4.32 Å and 2/3 at 5.42 Å", "energy_meV_per_magnetic_atom": 5.0}, {"order": "spins opposed in all of the Co–Co pairs at 4.32 Å and 2/3 at 5.42 Å", "energy_meV_per_magnetic_atom": 32}, {"order": "spins opposed in all of the Co–Co pairs at 4.32 Å and none at 5.42 Å", "energy_meV_per_magnetic_atom": 61}]}, "ground_state": {"method": "r²SCAN", "program": "dft", "energy_above_hull_meV_per_atom": 23}, "notes_on_the_results": {"notes": ["By their coarse meshes of k-points, the list's energies can be several meV off.", "The polarisation is averaged over about 0.1 eV, and is negative since it favours the minority spin.", "This is the lowest state found from eight collinear starts. The list's distances and energies, per Co, are from rougher runs with fewer k-points, on the structure relaxed from parallel spins. With the two compared states relaxed and with the full k-points, the best other state lies 6.6 meV per Co higher. The list leaves out further states, from +11.2 up."]}}